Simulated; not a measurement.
{"material": "amorphous Hf₀.₉Ti₀.₁O₂ on monolayer MoS₂", "family": "amorphous insulators on monolayer channels", "design": {"channel": "MoS2", "host": "Hf", "guest": "Ti", "share": 0.1, "nitrogen": 0}, "what": "one periodic stack of amorphous Hf₀.₉Ti₀.₁O₂ and monolayer MoS₂, with two interfaces", "formula": "Hf33Mo12Ti4H8O78S24", "method": "A stack is periodic, with one perfect trigonal prismatic sheet of 12 formula units between the two faces of a film of the insulator. The film was melted and quenched alone by the learned potential PET-MAD, with every mass set to 25 u, and four hydrogens on each face, which extra anions balance (two H₂O in an oxide). Restraints kept it within 21 Å, the anions apart, and each hydrogen on an anion near its face. That potential, with D3's dispersion, laid the sheet on the film and set the stack's height. Then r²SCAN+rVV10 relaxed its atoms for up to about eight steps at Γ, and r²SCAN at one other k-point lined up the sheet and the film's middle by the potentials at their atoms. The insulator's edges are medians over 6 cells of the glass alone, which PET-MAD quenched and r²SCAN relaxed. They are from PBE0 with 1/ε∞ of exact exchange, in one snapshot of PET-MAD's zero-point and 300 K vibrations. The sheet is cut from the 2H crystal, as r²SCAN+rVV10 relaxes that. Its edges are the free sheet's in HSE06, each moved as spin–orbit coupling moves r²SCAN's. The code is our DFT code, but for the crystal, the spin–orbit shifts and the glass's ε∞, which are VASP's.", "check_against_measurements": {"summary": "This method failed its check, against 20 barriers for holes by photoemission on MoS₂ and WS₂ of one or more layers. A change of insulator was 1.31 eV off (root mean square), where 0.5 was allowed and predicting no change gives 1.28. The values were 1.0 eV off, and the worst, one each of TiO₂ and ZnO, 2.5 eV. Three changes of channel on silica were 0.95 eV off, against 0.57. Six conduction edges by internal photoemission were from 0.4 eV too low to 1.4 eV too high. These figures are from before hydrogen was tethered to the anions in the melt. The channel's gap, which the barrier for electrons subtracts, is unchecked, as are the density, the permittivity and the bonds.", "properties": {}}, "caveats": ["The barriers rest on the dipoles of the film's faces, which the potential and the assumed amount of hydrogen set, and the standard errors leave that out. The potential feels no long-range field, and nothing keeps a film unpolarised. So a stack's barriers are for the film's middle, between faces whose own can differ by 2 eV. An insulator that is grown on a sheet may meet it quite differently, and its screening of the sheet's gap isn't included.", "A stack has a gap if r²SCAN gives it over 0.3 eV at its one k-point. The others are averaged in, and the mean is unsound if they are the majority.", "By our own rule, a cell is partly crystallised if its cations' strongest Bragg peak is over half a perfect crystal's. Glassy ones have 0.15 to 0.4 of it, and some lie between.", "The hybrid's gaps of these glasses can miss those of real films by about 2 eV either way. Silica's is 9.9 eV against a measured 8.9 (Afanas'ev and Stesmans, 2000).", "The quick quench leaves defects in some films, such as molecules of water, or silicon with under four anions."], "against_photoemission": "This very pair wasn't compared. In the check's HfO₂ on multilayer MoS₂, the barrier for holes is 0.19 eV above the median of 2 series of measurements (whose values span 0.2 eV). This design may miss by another amount.", "this_stack": {"electron_barrier_ev": 2.15, "hole_barrier_ev": 1.588, "r2scan_gap_at_one_k_point_ev": 2.104}, "mean_of_all_stacks": {"electron_barrier_ev": 1.972, "hole_barrier_ev": 1.765, "percent_with_a_gap": 100.0}, "partly_crystallised": false, "strongest_bragg_peak_of_the_cations": 0.296, "closest_pair_across_without_hydrogen": {"atoms": "S–O", "angstrom": 2.94}, "hydrogens_on_no_anion": 0, "oxygens_with_two_or_more_hydrogens": 0, "quench_ps": 13.8, "structure_from_learned_potential": {"lattice_angstrom": [[11.0, 0.0, 0.0], [-5.5, 9.526, 0.0], [0.0, 0.0, 22.745]], "sites_fractional": [["Mo", 0.1639, 0.6633, 0.0628], ["S", 0.8315, 0.3306, 0.9943], ["S", 0.8306, 0.331, 0.131], ["Mo", 0.3305, 0.9966, 0.0626], ["S", 0.9977, 0.6645, 0.9944], ["S", 0.9971, 0.6638, 0.1311], ["Mo", 0.165, 0.1638, 0.0632], ["S", 0.8305, 0.8303, 0.9941], ["S", 0.8306, 0.8301, 0.131], ["Mo", 0.332, 0.4966, 0.0639], ["S", 0.9975, 0.1623, 0.9952], ["S", 0.9976, 0.1636, 0.1315], ["Mo", 0.4982, 0.8299, 0.0626], ["S", 0.1668, 0.4973, 0.9962], ["S", 0.1637, 0.4964, 0.1311], ["Mo", 0.4979, 0.3311, 0.0629], ["S", 0.1647, 0.9974, 0.9945], ["S", 0.1641, 0.9973, 0.1311], ["Mo", 0.664, 0.6641, 0.0622], ["S", 0.331, 0.3312, 0.995], ["S", 0.3316, 0.33, 0.132], ["Mo", 0.8304, 0.9962, 0.0629], ["S", 0.4965, 0.6625, 0.9945], ["S", 0.4991, 0.6644, 0.1314], ["Mo", 0.6648, 0.1636, 0.0626], ["S", 0.3307, 0.8297, 0.9943], ["S", 0.3307, 0.8294, 0.1304], ["Mo", 0.8302, 0.4973, 0.0624], ["S", 0.4979, 0.1638, 0.9944], ["S", 0.4978, 0.1634, 0.1308], ["Mo", 0.9975, 0.8307, 0.0627], ["S", 0.6636, 0.497, 0.9938], ["S", 0.6647, 0.4998, 0.1301], ["Mo", 0.9977, 0.3299, 0.0629], ["S", 0.6645, 0.997, 0.9943], ["S", 0.6647, 0.9977, 0.1311], ["Hf", 0.6747, 0.7255, 0.3674], ["O", 0.2981, 0.447, 0.4259], ["Hf", 0.9701, 0.3893, 0.8209], ["Hf", 0.8389, 0.825, 0.8217], ["O", 0.4309, 0.3899, 0.5921], ["O", 0.0284, 0.5474, 0.6539], ["Hf", 0.9451, 0.0471, 0.351], ["O", 0.1059, 0.7589, 0.3295], ["O", 0.239, 0.4298, 0.6652], ["O", 0.0537, 0.979, 0.3061], ["Ti", 0.2076, 0.9738, 0.3241], ["O", 0.8854, 0.9282, 0.5865], ["Hf", 0.0654, 0.2431, 0.7023], ["Hf", 0.2794, 0.7509, 0.297], ["O", 0.5905, 0.6697, 0.4526], ["Hf", 0.7153, 0.4696, 0.3186], ["O", 0.13, 0.1709, 0.4035], ["O", 0.6727, 0.9164, 0.5159], ["Hf", 0.4698, 0.1086, 0.3975], ["O", 0.1279, 0.4476, 0.5292], ["O", 0.6352, 0.2851, 0.3633], ["O", 0.8452, 0.0471, 0.6937], ["O", 0.2437, 0.9758, 0.4083], ["Hf", 0.0297, 0.5955, 0.3844], ["O", 0.2496, 0.9056, 0.2492], ["Ti", 0.5957, 0.9568, 0.3183], ["O", 0.061, 0.7709, 0.5953], ["O", 0.3007, 0.2014, 0.8602], ["O", 0.203, 0.2144, 0.7578], ["O", 0.3765, 0.0643, 0.7431], ["O", 0.0352, 0.9394, 0.5031], ["Hf", 0.8123, 0.2524, 0.3569], ["Hf", 0.3917, 0.2262, 0.7825], ["O", 0.4183, 0.7376, 0.7127], ["O", 0.7036, 0.1655, 0.5736], ["Hf", 0.1139, 0.1716, 0.842], ["O", 0.6425, 0.3779, 0.2435], ["Hf", 0.8051, 0.4843, 0.483], ["Hf", 0.5948, 0.4871, 0.656], ["O", 0.0723, 0.9282, 0.6796], ["O", 0.101, 0.4366, 0.7515], ["O", 0.585, 0.9933, 0.7353], ["O", 0.587, 0.3283, 0.8312], ["Hf", 0.3968, 0.9267, 0.6982], ["O", 0.7115, 0.6342, 0.8476], ["O", 0.6433, 0.652, 0.7172], ["O", 0.8298, 0.5686, 0.3995], ["O", 0.7791, 0.6817, 0.2983], ["O", 0.8944, 0.4489, 0.3187], ["O", 0.292, 0.0856, 0.5527], ["O", 0.8805, 0.4688, 0.5629], ["O", 0.8834, 0.1445, 0.4133], ["O", 0.4749, 0.8297, 0.2532], ["O", 0.5272, 0.1014, 0.4852], ["O", 0.1674, 0.5578, 0.2642], ["O", 0.8171, 0.3178, 0.4495], ["O", 0.0733, 0.5434, 0.8784], ["Hf", 0.4604, 0.7972, 0.5663], ["O", 0.9633, 0.1863, 0.7869], ["O", 0.6078, 0.3764, 0.5163], ["O", 0.195, 0.7657, 0.7182], ["O", 0.2462, 0.6619, 0.3792], ["O", 0.9038, 0.7398, 0.7628], ["O", 0.4052, 0.2446, 0.4357], ["O", 0.5091, 0.7536, 0.3643], ["O", 0.0947, 0.3287, 0.8784], ["O", 0.3495, 0.1608, 0.3264], ["O", 0.5233, 0.3937, 0.7359], ["O", 0.8712, 0.4879, 0.7988], ["O", 0.7266, 0.9023, 0.7893], ["Hf", 0.8204, 0.0692, 0.6033], ["O", 0.6254, 0.8873, 0.627], ["O", 0.9473, 0.2739, 0.6351], ["Hf", 0.8236, 0.8483, 0.5017], ["Hf", 0.243, 0.3789, 0.5804], ["Ti", 0.1123, 0.3991, 0.3068], ["O", 0.9924, 0.9772, 0.8654], ["Hf", 0.2145, 0.094, 0.4696], ["Hf", 0.7211, 0.5249, 0.7802], ["Hf", 0.7247, 0.1115, 0.4811], ["O", 0.6491, 0.6399, 0.5974], ["O", 0.4338, 0.977, 0.613], ["Hf", 0.0921, 0.9822, 0.5968], ["Hf", 0.5636, 0.5377, 0.5256], ["O", 0.796, 0.5337, 0.6833], ["Ti", 0.7663, 0.1115, 0.7612], ["O", 0.4139, 0.9462, 0.3371], ["O", 0.0477, 0.4069, 0.3855], ["O", 0.9152, 0.1578, 0.5208], ["O", 0.7687, 0.2025, 0.8381], ["O", 0.7939, 0.2648, 0.7235], ["Hf", 0.8221, 0.3644, 0.6428], ["Hf", 0.0681, 0.2976, 0.4612], ["O", 0.2753, 0.6818, 0.6083], ["Hf", 0.389, 0.6571, 0.437], ["Hf", 0.2154, 0.5909, 0.6939], ["Hf", 0.3574, 0.3385, 0.3684], ["Hf", 0.088, 0.6127, 0.5601], ["Hf", 0.631, 0.8233, 0.7097], ["O", 0.5537, 0.5016, 0.3523], ["O", 0.2535, 0.3696, 0.3028], ["Hf", 0.0051, 0.727, 0.6873], ["O", 0.3726, 0.7922, 0.491], ["O", 0.9593, 0.2163, 0.3026], ["O", 0.6106, 0.3075, 0.6331], ["O", 0.4103, 0.5938, 0.5378], ["O", 0.6902, 0.1236, 0.2879], ["Hf", 0.5065, 0.1699, 0.566], ["O", 0.7833, 0.6533, 0.5062], ["O", 0.1252, 0.1786, 0.6258], ["O", 0.8485, 0.8759, 0.4119], ["O", 0.0332, 0.6162, 0.4739], ["O", 0.7464, 0.9143, 0.3175], ["O", 0.1933, 0.25, 0.5108], ["O", 0.635, 0.0553, 0.396], ["H", 0.8719, 0.7553, 0.2872], ["H", 0.3321, 0.9761, 0.229], ["H", 0.6191, 0.2846, 0.2322], ["H", 0.5032, 0.7838, 0.2246], ["H", 0.696, 0.2287, 0.8403], ["H", 0.576, 0.3386, 0.8726], ["H", 0.0497, 0.6164, 0.8775], ["H", 0.1439, 0.3988, 0.9084]]}, "structure_after_r2scan": {"lattice_angstrom": [[11.0, 0.0, 0.0], [-5.5, 9.526, 0.0], [0.0, 0.0, 22.745]], "sites_fractional": [["Mo", 0.1944, 0.6779, 0.0605], ["S", 0.8621, 0.3444, 0.9919], ["S", 0.8615, 0.3444, 0.1296], ["Mo", 0.3611, 0.0111, 0.06], ["S", 0.0279, 0.6789, 0.9923], ["S", 0.0282, 0.6777, 0.1297], ["Mo", 0.1958, 0.1782, 0.061], ["S", 0.8608, 0.8436, 0.9923], ["S", 0.8615, 0.8441, 0.13], ["Mo", 0.3623, 0.5111, 0.0617], ["S", 0.0282, 0.1759, 0.9928], ["S", 0.0284, 0.1775, 0.1299], ["Mo", 0.5283, 0.8448, 0.0604], ["S", 0.1967, 0.5114, 0.9934], ["S", 0.1946, 0.5111, 0.1294], ["Mo", 0.529, 0.3452, 0.0611], ["S", 0.1943, 0.0113, 0.9918], ["S", 0.1953, 0.0119, 0.1292], ["Mo", 0.6953, 0.6778, 0.0608], ["S", 0.3625, 0.3458, 0.9926], ["S", 0.3626, 0.3443, 0.1303], ["Mo", 0.8612, 0.0103, 0.0611], ["S", 0.5281, 0.6772, 0.9923], ["S", 0.5291, 0.679, 0.1299], ["Mo", 0.6954, 0.1777, 0.0606], ["S", 0.3612, 0.8442, 0.9914], ["S", 0.3609, 0.8447, 0.1282], ["Mo", 0.8618, 0.5113, 0.0607], ["S", 0.529, 0.1787, 0.9918], ["S", 0.5278, 0.1767, 0.1289], ["Mo", 0.0282, 0.8448, 0.0611], ["S", 0.6951, 0.5111, 0.9919], ["S", 0.696, 0.5124, 0.1291], ["Mo", 0.0282, 0.3439, 0.0609], ["S", 0.6954, 0.011, 0.9919], ["S", 0.6946, 0.011, 0.1295], ["Hf", 0.6616, 0.7181, 0.3683], ["O", 0.2888, 0.4396, 0.4264], ["Hf", 0.9621, 0.3907, 0.8203], ["Hf", 0.8348, 0.8266, 0.8225], ["O", 0.4202, 0.3865, 0.5931], ["O", 0.02, 0.5447, 0.6552], ["Hf", 0.9344, 0.0379, 0.353], ["O", 0.0981, 0.7519, 0.331], ["O", 0.2288, 0.4261, 0.6653], ["O", 0.0435, 0.9703, 0.3082], ["Ti", 0.1993, 0.9662, 0.3244], ["O", 0.8764, 0.9234, 0.5878], ["Hf", 0.056, 0.2423, 0.7035], ["Hf", 0.2722, 0.7421, 0.3001], ["O", 0.578, 0.6617, 0.4528], ["Hf", 0.7041, 0.4624, 0.3189], ["O", 0.1192, 0.1638, 0.4051], ["O", 0.6641, 0.9093, 0.5161], ["Hf", 0.4605, 0.1021, 0.398], ["O", 0.1187, 0.4437, 0.5283], ["O", 0.6242, 0.2778, 0.3634], ["O", 0.8379, 0.0466, 0.695], ["O", 0.2342, 0.97, 0.4089], ["Hf", 0.018, 0.5876, 0.3849], ["O", 0.2407, 0.8933, 0.2498], ["Ti", 0.5867, 0.951, 0.3182], ["O", 0.0488, 0.7652, 0.5958], ["O", 0.2947, 0.2063, 0.8608], ["O", 0.1948, 0.2142, 0.7583], ["O", 0.3705, 0.0645, 0.7452], ["O", 0.0244, 0.9345, 0.5036], ["Hf", 0.802, 0.2457, 0.3573], ["Hf", 0.3837, 0.2272, 0.7829], ["O", 0.412, 0.7363, 0.7122], ["O", 0.6929, 0.1573, 0.5737], ["Hf", 0.1084, 0.1751, 0.8428], ["O", 0.6271, 0.3708, 0.2441], ["Hf", 0.7946, 0.4766, 0.4839], ["Hf", 0.5865, 0.4852, 0.6557], ["O", 0.0708, 0.9273, 0.6802], ["O", 0.0925, 0.4351, 0.7513], ["O", 0.5778, 0.9914, 0.7366], ["O", 0.5799, 0.3304, 0.8312], ["Hf", 0.3886, 0.9252, 0.7003], ["O", 0.707, 0.6358, 0.8483], ["O", 0.6364, 0.6512, 0.7167], ["O", 0.8178, 0.5589, 0.4004], ["O", 0.7693, 0.676, 0.2999], ["O", 0.8823, 0.4415, 0.3192], ["O", 0.2835, 0.0804, 0.5539], ["O", 0.8715, 0.4633, 0.5636], ["O", 0.8734, 0.1377, 0.4142], ["O", 0.4649, 0.822, 0.2537], ["O", 0.5182, 0.0962, 0.4855], ["O", 0.1579, 0.5497, 0.2671], ["O", 0.8059, 0.3102, 0.4499], ["O", 0.0675, 0.549, 0.8765], ["Hf", 0.4527, 0.7906, 0.5676], ["O", 0.9545, 0.1862, 0.7884], ["O", 0.5972, 0.369, 0.5175], ["O", 0.1878, 0.763, 0.719], ["O", 0.2343, 0.655, 0.3828], ["O", 0.8963, 0.7418, 0.7623], ["O", 0.3954, 0.2384, 0.4364], ["O", 0.4943, 0.7445, 0.3646], ["O", 0.0923, 0.3364, 0.8769], ["O", 0.34, 0.1533, 0.327], ["O", 0.5136, 0.3935, 0.7355], ["O", 0.8642, 0.4894, 0.7965], ["O", 0.7213, 0.9015, 0.7897], ["Hf", 0.8149, 0.0676, 0.604], ["O", 0.6189, 0.8863, 0.6276], ["O", 0.939, 0.2732, 0.6353], ["Hf", 0.813, 0.84, 0.5034], ["Hf", 0.2319, 0.3742, 0.5806], ["Ti", 0.1022, 0.388, 0.3074], ["O", 0.9894, 0.9799, 0.8654], ["Hf", 0.2051, 0.0871, 0.4707], ["Hf", 0.7127, 0.5263, 0.7801], ["Hf", 0.7147, 0.1041, 0.4814], ["O", 0.6375, 0.6366, 0.5958], ["O", 0.4243, 0.9715, 0.615], ["Hf", 0.0835, 0.9794, 0.5977], ["Hf", 0.5511, 0.529, 0.5249], ["O", 0.7877, 0.5337, 0.683], ["Ti", 0.7577, 0.1092, 0.7634], ["O", 0.4046, 0.9392, 0.3384], ["O", 0.0372, 0.3989, 0.3855], ["O", 0.9067, 0.1535, 0.5215], ["O", 0.7613, 0.2058, 0.8396], ["O", 0.7876, 0.2628, 0.7247], ["Hf", 0.815, 0.3636, 0.6442], ["Hf", 0.0585, 0.2909, 0.4616], ["O", 0.2649, 0.6752, 0.6083], ["Hf", 0.3768, 0.6499, 0.4388], ["Hf", 0.2088, 0.5894, 0.6941], ["Hf", 0.3481, 0.3311, 0.3694], ["Hf", 0.0783, 0.6089, 0.5601], ["Hf", 0.6244, 0.8232, 0.7101], ["O", 0.5436, 0.4944, 0.3532], ["O", 0.2434, 0.3588, 0.3032], ["Hf", 0.9984, 0.7247, 0.6879], ["O", 0.3662, 0.7898, 0.4927], ["O", 0.9477, 0.2061, 0.3041], ["O", 0.6032, 0.3051, 0.6333], ["O", 0.3986, 0.5872, 0.5377], ["O", 0.6806, 0.1176, 0.2879], ["Hf", 0.499, 0.1631, 0.5669], ["O", 0.7705, 0.644, 0.5059], ["O", 0.1109, 0.1735, 0.6265], ["O", 0.8359, 0.8672, 0.4134], ["O", 0.0225, 0.6108, 0.4743], ["O", 0.7354, 0.9079, 0.3192], ["O", 0.1841, 0.2442, 0.5119], ["O", 0.6264, 0.0499, 0.396], ["H", 0.8616, 0.7501, 0.2881], ["H", 0.3238, 0.9618, 0.2292], ["H", 0.5989, 0.2767, 0.2318], ["H", 0.4967, 0.7749, 0.2273], ["H", 0.6889, 0.2327, 0.8409], ["H", 0.57, 0.3411, 0.8728], ["H", 0.0452, 0.6229, 0.8744], ["H", 0.1437, 0.411, 0.9051]]}, "definitions": "The barrier for holes is the channel's valence edge less the insulator's, and that for electrons is the insulator's conduction edge less the channel's. By our own rule, the glass's valence edge passes over one filled level for every 20 anions, which in oxides usually puts it 0.2 to 0.7 eV under the highest, and with nitrogen can put it further. Its conduction edge passes over up to as many empty levels that are spread over fewer than ten atoms.", "run_times": ["r²SCAN and HSE06 on the channel in our DFT code, 2 runs (3 to 12 atoms): 8 to 30 s each on 16 vCPUs (AMD EPYC, Intel Xeon).", "melt, quench and vibrations of the glass with PET-MAD, 6 runs (99 atoms): 1,401 to 1,451 s each on 4 vCPUs (AMD EPYC).", "r²SCAN relaxation of the glass in our DFT code, 6 runs (99 atoms): 182 to 562 s each on 16 vCPUs (AMD EPYC).", "levels of the glass in our DFT code, once with HSE06 and twice with dielectric-dependent PBE0, 6 runs (99 atoms): 435 to 839 s each on 16 vCPUs (AMD EPYC, Intel Xeon).", "melt and quench of the film with PET-MAD, 16 runs (123 atoms): 1,902 to 2,553 s each on 4 vCPUs (AMD EPYC).", "relaxation of the sheet on the film with PET-MAD and D3, 16 runs (159 atoms): 427 to 635 s each on 4 vCPUs (AMD EPYC).", "r²SCAN+rVV10 relaxation of the stack in our DFT code, 16 runs (159 atoms): 98 to 175 s each on 16 vCPUs (AMD EPYC, Intel Xeon)."]}